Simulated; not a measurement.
{"formula": "Zr3Zn5", "space_group": "Cmmm", "property": "optical response and colour of a metal", "method": {"name": "r²SCAN", "program": "dft", "known_error": "In our tests on 21 metals, its reflectance near 633 nm missed the measured one by 4 percentage points in the median, but by 19 to 28 in copper, TiN and AuAl₂, and in an earlier test by 38 in VN."}, "notes": ["The spectrum is that of independent particles, without local fields or spin–orbit coupling. The free electrons' damping isn't calculated, but taken as 0.1 eV. The transitions between bands are smeared by 0.1 eV, and their lifetimes, which would smooth peaks and dips, are left out.", "A reflectance is a flat surface's at normal incidence, and the colour is that of its mirror reflection in daylight. They and ε are means over polarisations. The film is free-standing and has that mean ε, and the sunlight is AM1.5G. The sphere is far smaller than the wavelength, and a value for a range is a mean over photon energy.", "The lowest plasmon is taken as the first energy at which ε₁ rises through zero with an ε₂ under 2, or under 5 if that zero is sharp. The strongest peak of energy loss can lie far higher. Over 8 eV ε₁ often grazes zero, so the plasmon can be many eV wide, and another zero could have counted. Its energy hasn't been tested against measurement."], "structure": {"cell": {"a": 6.708, "b": 9.176, "c": 4.525}, "sites": [["Zr", "2a", 0, 0, 0], ["Zr", "4j", 0, 0.2735, 0.5], ["Zn", "2b", 0.5, 0, 0], ["Zn", "4e", 0.25, 0.25, 0], ["Zn", "4h", 0.2301, 0, 0.5]], "relaxed_in": "r²SCAN", "starting_structure": "a calculated one from the Alexandria database"}, "values": {"unscreened_plasma_energy_of_free_electrons_eV": 3.57, "least_unscreened_plasma_energy_over_polarisations_eV": 3.34, "polarisation_of_plasmon_and_onset": "none, as they are those of the mean ε", "lowest_plasmon_eV": 14.97, "interband_onset_eV": null, "reflectance_percent": {"450 nm": 52, "550 nm": 52, "633 nm": 52, "650 nm": 52}, "permittivity_at_633_nm": {"ε1": 3.3, "ε2": 21}, "interband_ε2": {"0.5 eV": 31, "0.75 eV": 38, "1 eV": 31, "1.25 eV": 29, "1.5 eV": 25, "2 eV": 20, "3 eV": 15, "5 eV": 8.7}, "colour_CIELAB": {"L*": 77, "a*": -1, "b*": -1, "C*": 1}, "sunlight_absorbed_by_an_opaque_piece_percent": 45, "daylight_through_a_10_nm_film_percent": 22, "width_of_hyperbolic_range_eV": 0.0, "absorption_of_a_small_sphere_in_water_um2_per_um3": {"400 to 700 nm": 14, "700 to 1350 nm": 5.0}, "mean_interband_ε2_from_800_to_2500_nm": 31}, "ground_state": {"method": "r²SCAN", "program": "dft", "energy_above_hull_meV_per_atom": 106, "magnetic_order": "none"}, "notes_on_the_results": {"notes": ["The free electrons' plasma energy is 3.57 eV (3.7 along a, 3.7 along b and 3.3 along c). The mean ε₁ first rises through zero at 0.53 eV, but with an ε₂ of 40 that is too damped to count as a plasmon. The lowest zero that is sharp, or has little loss, is the plasmon at 14.97 eV.", "Up to 8 eV, the mean ε₂ of the transitions between bands has a local peak of 38 at 0.7 eV. It is already over 1 at 0.3 eV, the lowest energy that is looked at, so no onset is given. A clear window, in which it stays under 1 just above the plasmon, is looked for only where the plasmon lies under 5 eV.", "The absorption of a small sphere of it in water has no strong, clear peak between 0.5 and 5 eV, but rises to 53 μm² per μm³ by 5 eV. The sphere's plasmon needs ε₁ near −3.5 and a small ε₂.", "From 4.17 eV to 5.93 eV, ε₁ is negative for one polarisation and positive for another, and that is the widest of several such stretches. But to count as hyperbolic it has to be larger in size than ε₂ in both, and no such range is 0.05 eV wide. Within that stretch it comes nearest at 4.28 eV, where ε is −1.3 + 7.4i along a, 1.1 + 6.4i along b and 0.01 + 8.5i along c.", "The remaining notes are on the crystal's structure and ground state.", "Another structure of this formula, one from Alexandria in space group Cmcm, lies 60 meV per atom below the crystal."]}, "run_times": {"this_property": ["r²SCAN single point with independent-particle optics (8 atoms, 480 k-points, 240-point k-mesh for the optics, 106 bands, k·p interpolation between the k-points): 2.2 min on 4 vCPUs (Intel Xeon)."]}}